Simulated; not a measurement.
{"formula": "Zn2InPN4", "space_group": "Pmn2_1", "property": "lattice thermal conductivity", "of": {"temperature_K": 300}, "method": {"name": "the phonons' Boltzmann equation with three-phonon, four-phonon and isotope scattering, and wave-like tunnelling between branches, on forces from r²SCAN", "program": "The DFT code, phono3py 4.13 and FourPhonon 1.3, with our own scripts for the force constants", "known_error": "In our test of r²SCAN near 300 K on 44 crystals that are bonded in three dimensions, it lay typically 13% above single crystals' measured values and 50% above polycrystals', and one in ten was off by a factor of 2."}, "notes": ["The crystal is taken as perfectly ordered, and any mixing of its elements on one kind of site, as in a solid solution, would usually lower the conductivity, and greatly if their masses differ widely.", "The conductivity is a mean over directions, for the perfect lattice as it is at 0 K, whether or not that survives to this temperature.", "The force constants were fitted to the forces in 86 randomly displaced supercells, with Born charges found by perturbation theory with r²SCAN.", "The strongest bonds set the cubic forces' share, which says little of a loosely held atom.", "The carriers' medians are weighted by the heat that each mode carries, and that of the free path needn't be the product of the other two. These medians follow whichever modes still carry the heat, so more scattering can raise them.", "Branches are counted from the lowest at each wavevector.", "The phonons' mesh has 441 wavevectors, and a listed mode's share of the heat is that of all its equivalent wavevectors together. The modes nearest Γ also stand for the longer waves that the mesh misses, so their shares, and those of the lowest frequencies, depend on the mesh.", "Tunnelling between branches is in the conductivity, and is left out of the shares of the heat and of the medians.", "The grains' walls are taken to scatter every phonon. The values by axis within one grain have the bulk crystal's tunnelling.", "Wavevectors q are in the reciprocal axes of the conventional cell.", "The remaining notes are on the crystal's structure and ground state.", "The gap in r²SCAN is typically 20 to 30% too narrow, by our tests."], "structure": {"cell": {"a": 6.389, "b": 5.513, "c": 5.226}, "sites": [["Zn", "4b", 0.2477, 0.1694, 0], ["In", "2a", 0, 0.3476, 0.4986], ["P", "2a", 0, 0.6806, 0.0015], ["N", "2a", 0, 0.3912, 0.9101], ["N", "2a", 0, 0.6958, 0.3169], ["N", "4b", 0.2095, 0.8222, 0.8866]], "relaxed_in": "r²SCAN", "starting_structure": "a calculated one from the Alexandria database"}, "values": {"conductivity_W_per_m_K": 29, "conductivity_by_axis_W_per_m_K": {"a": 31, "b": 24, "c": 31}, "isotopically_pure_conductivity_W_per_m_K": 29, "conductivity_in_100_nm_grains_W_per_m_K": 8.3, "conductivity_by_axis_within_one_100_nm_grain_W_per_m_K": {"a": 9.3, "b": 6.5, "c": 9.1}, "frequency_below_which_heat_is_carried_in_100_nm_grains_cm-1": {"50%": 85, "90%": 159}, "percent_of_heat_by_the_lowest_three_branches_in_100_nm_grains": 74, "lattice_thermal_diffusivity_mm2_per_s": 12, "isochoric_heat_capacity_MJ_per_m3_K": 2.49, "heat_carriers": {"median_free_path_nm": 370, "median_speed_km_per_s": 3.5, "median_lifetime_ps": 80, "percent_of_heat_capacity_that_carries_half_the_heat": 0.44}, "frequency_below_which_heat_is_carried_cm-1": {"50%": 63, "90%": 105}, "percent_of_heat_by_frequency_cm-1": {"0 to 40": 19, "40 to 60": 27, "60 to 80": 27, "80 to 100": 14, "100 to 120": 5, "120 to 140": 2, "over 140": 5}, "percent_of_heat_by_branch": {"1": 35, "2": 27, "3": 29, "4": 1, "5": 1, "6": 1, "7 to 48": 5}, "modes_that_carry_the_most_heat": [{"branch": 3, "at": "q = (1/7, 0, 1/9)", "equivalent_wavevectors": 4, "frequency_cm-1": 71, "speed_km_per_s": 6.7, "lifetime_ps": 110, "percent_of_heat": 5.0}, {"branch": 3, "at": "q = (1/7, 0, 0)", "equivalent_wavevectors": 2, "frequency_cm-1": 52, "speed_km_per_s": 6.8, "lifetime_ps": 170, "percent_of_heat": 4.9}, {"branch": 3, "at": "q = (1/7, 1/7, 1/9)", "equivalent_wavevectors": 8, "frequency_cm-1": 90, "speed_km_per_s": 6.0, "lifetime_ps": 54, "percent_of_heat": 3.9}, {"branch": 3, "at": "q = (0, 1/7, 1/9)", "equivalent_wavevectors": 4, "frequency_cm-1": 73, "speed_km_per_s": 6.0, "lifetime_ps": 91, "percent_of_heat": 3.8}, {"branch": 1, "at": "q = (0, 0, 1/9)", "equivalent_wavevectors": 2, "frequency_cm-1": 24, "speed_km_per_s": 3.3, "lifetime_ps": 510, "percent_of_heat": 3.2}, {"branch": 3, "at": "q = (1/7, 1/7, 0)", "equivalent_wavevectors": 4, "frequency_cm-1": 78, "speed_km_per_s": 6.3, "lifetime_ps": 65, "percent_of_heat": 3.0}, {"branch": 3, "at": "q = (0, 0, 1/9)", "equivalent_wavevectors": 2, "frequency_cm-1": 55, "speed_km_per_s": 7.5, "lifetime_ps": 87, "percent_of_heat": 2.9}, {"branch": 1, "at": "q = (0, 1/7, 0)", "equivalent_wavevectors": 2, "frequency_cm-1": 30, "speed_km_per_s": 3.4, "lifetime_ps": 310, "percent_of_heat": 2.6}], "heat_capacity_weighted_anharmonic_linewidth_percent_of_frequency": 0.91, "cubic_forces_at_classical_thermal_displacements_percent_of_harmonic": 14, "four_phonon_percent_of_heat_carrying_phonons_scattering": 4, "tunnelling_percent_of_conductivity": 1}, "ground_state": {"method": "r²SCAN", "program": "dft", "energy_above_hull_meV_per_atom": 0, "magnetic_order": "none"}, "notes_on_the_results": {"notes": ["The conductivity would be 4% higher without four-phonon scattering, and unchanged in the relaxation-time approximation.", "Our own correction for the longest sound waves, which phono3py's mesh samples poorly, gives 20% of the conductivity.", "By the fitted force constants, the lowest optical mode at Γ is 113 cm⁻¹, with 73% of its kinetic energy on In and 16% on Zn; and the lowest mode of the waves that double the cell, at q = (0, 1/2, 0), is 82 cm⁻¹, moving the atoms mostly along c, with 57% of its kinetic energy on In, 24% on Zn and 12% on N.", "A separate calculation of its harmonic spectrum, by frozen waves, found no imaginary mode at its own wavevectors."]}, "run_times": {"this_property": ["Drawing of randomly displaced supercells: 2 s on 4 vCPUs (AMD EPYC).", "r²SCAN single point, 90 runs: from 8 s (48 atoms, 12 k-points) to 31 s (80 atoms, 18 k-points) on 16 vCPUs (AMD EPYC), summing to 24 min.", "r²SCAN DFPT permittivity and Born charges with their ground state (16 atoms, 96 k-points, further k-points of its own for the field's response): 20 s on 16 vCPUs (AMD EPYC).", "phono3py and FourPhonon, phonon Boltzmann transport with three-phonon scattering and randomly sampled four-phonon processes, after a fit of force constants to given forces (16 atoms, 441 three-phonon q-points): 3.1 min on 16 vCPUs (AMD EPYC).", "Together these used 7.3 vCPU-hours."]}}